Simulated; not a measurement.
{"formula": "UCo3B2", "space_group": "P6/mmm", "property": "relaxed structure and formation energy", "method": {"name": "r²SCAN", "program": "dft", "known_error": "On compounds of Pa to Cm in our tests, with or without rVV10, it missed over 50 measured formation enthalpies by 0.07 to 0.08 eV per atom and 147 volumes by 2.2% on average."}, "notes": ["A learned potential took the relaxation's first steps, and DFT finished it. No distortion of lower symmetry was looked for, except any that an order of spins or orbitals brings, so the crystal may be unstable against one.", "The hull is built from a list of measured and predicted phases of these elements, in the same method. Most of those were relaxed by a learned potential and then loosely by DFT, which in a few left the potential's cell as it was.", "In our tests the cohesive energies of 22 transition metals missed by 0.4 eV per atom on average, and a compound carries its elements' errors in proportion.", "In our tests the cohesive energies of Th to Cm missed by up to 1 eV per atom.", "The states at the Fermi level are averaged over about 0.1 eV.", "Our list of phases has no other structure of this formula, so none was compared.", "r²SCAN puts the magnetic metals Cr, Fe and Co too low in energy beside many of their compounds, so one that has been made can seem unstable, most of all where that element is among its competing phases. In our tests, the formation energies of CoSb, Co₂P, Zr₂Co, HfCo₂, FeGe, FeSi and Cr₃Si lay about 0.1 to 0.2 eV per atom above measured ones, but those of Pt's alloys with Cr or Fe (CrPt₃, FePt, FePt₃ and Fe₃Pt) lay about as far below.", "A partly filled 5f shell has several states in r²SCAN, and a calculation can end in one that is up to 0.1 eV per atom above the lowest, with another gap and another ranking of the magnetic orders. In our tests, r²SCAN's volumes for metals with moments on uranium ran from 4% too small to 7% too large.", "The moments on uranium are the spins alone, without the orbital moment, which opposes the spin and is usually as large or larger. The real moments on uranium, and their order, may be quite different, and in many such metals they vanish.", "Uranium has no stable isotope, so this crystal is radioactive.", "DFT can miss strong correlation in the 5f bands of uranium, so the real states at the Fermi level may be quite different.", "r²SCAN can give a metal moments that are too large, or that the real one lacks, and can choose the wrong order."], "caution": "Some of these results are doubtful; see the notes after them.", "structure": {"cell": {"a": 4.954, "c": 3.005}, "sites": [["U", "1a", 0, 0, 0], ["Co", "3g", 0.5, 0, 0.5], ["B", "2c", "1/3", "2/3", 0]], "relaxed_in": "r²SCAN", "before_relaxation": {"source": "a measured one from the Crystallography Open Database", "space_group": "P6/mmm", "cell": {"a": 4.956, "c": 3.072}, "sites": [["U", "1a", 0, 0, 0], ["Co", "3g", 0.5, 0, 0.5], ["B", "2c", "1/3", "2/3", 0]]}}, "values": {"formation_energy_eV_per_atom": -0.354, "energy_above_hull_meV_per_atom": 0, "cohesive_energy_eV_per_atom": 5.69, "band_gap_eV": 0.0, "states_at_fermi_level_per_eV_per_atom": 0.4, "unenhanced_sommerfeld_coefficient_mJ_per_K2_per_mol_of_atoms": 0.93, "density_g_per_cm3": 11.35, "volume_Å3_per_atom": 10.64, "magnetic_order": "ferromagnetic", "kind_of_order_is_decided_in_this_method": true, "net_moment_μB_per_formula_unit": 1.63, "formation_energy_with_spin_orbit_eV_per_atom": -0.377, "band_gap_with_spin_orbit_eV": 0.0, "states_at_fermi_level_with_spin_orbit_per_eV_per_atom": 0.65, "dimensions_of_bonding": 3, "is_polar": false, "nearest_neighbours_Å": {"Co–B": 2.07, "U–B": 2.86}, "neighbours": {"U": "6 B at 2.86 Å, 12 Co at 2.90 Å and 2 U at 3.01 Å", "Co": "4 B at 2.07 Å, 4 Co at 2.48 Å and 4 U at 2.90 Å", "B": "6 Co at 2.07 Å and 3 U at 2.86 Å [BCo₆U₃ tricapped trigonal prism]"}, "lowest_mixture_of_other_formulas": [{"formula": "U3Co7B2", "space_group": "P6_3/mmc", "share_of_atoms": 0.374, "formation_energy_eV_per_atom": -0.249, "structure_is_from": "the Materials Project"}, {"formula": "U2Co21B6", "space_group": "Fm-3m", "share_of_atoms": 0.319, "formation_energy_eV_per_atom": -0.18, "structure_is_from": "the Materials Project"}, {"formula": "UCoB4", "space_group": "Pbam", "share_of_atoms": 0.308, "formation_energy_eV_per_atom": -0.514, "structure_is_from": "the Materials Project"}], "energy_above_that_mixture_meV_per_atom": -46}, "measured": ["Measured at an unlisted temperature: a = 4.956 Å and c = 3.072 Å (Dopovidi Akademii Nauk Ukrains'koi RSR, Seriya A: Fiziko-Tekhnichni ta Matematichni Nauki, page 1029, 1974; COD 1510626). The relaxed volume is 2.3% smaller.", "Measured: volume 10.89 Å³/atom (diffraction)."], "notes_on_the_results": {"notes": ["The values with spin–orbit coupling rest on a further run, with no atom moved and the spins started along c. All the others leave it out. With Pa to Cm we haven't tested the coupling's effect on the formation energy, which can differ much between functionals. The coupling's change in the states at the Fermi level is so large that it may come from a sharp peak in the density of states, and is then unreliable.", "The formation energy is relative to α-U, ferromagnetic fcc Co (lower in r²SCAN than its usual form) and α-rhombohedral B.", "The relaxed crystal is itself among the listed phases, one from the Materials Project, and the Materials Project or the COD lists a sample in its space group."]}, "run_times": {"relaxation_and_ground_state": ["r²SCAN single point, 8 runs: from 9 s (6 atoms, 832 k-points, light settings) to 70 s (6 atoms, 2,304 k-points, spin-polarised) on 4 vCPUs (AMD EPYC), summing to 4.3 min.", "r²SCAN single point, 8 runs (spin-polarised): from 10 s (12 atoms, 512 k-points, light settings) to 2.7 min (24 atoms, 576 k-points) on 16 vCPUs, summing to 6.0 min.", "r²SCAN relaxation (6 atoms, 768 k-points, spin-polarised, 6 steps): 59 s on 4 vCPUs (AMD EPYC).", "r²SCAN relaxation, 5 runs (spin-polarised): from 37 s (6 atoms, 1,600 k-points, 4 steps) to 6.6 min (24 atoms, 576 k-points, 6 steps) on 16 vCPUs (AMD EPYC), summing to 11 min.", "r²SCAN single point with band energies (6 atoms, 2,304 k-points, bands at 272 k-points, spin-polarised): 30 s on 16 vCPUs (AMD EPYC).", "r²SCAN single point with density of states (6 atoms, 360 k-points, 2,880-point k-mesh for the density of states, spin-polarised): 27 s on 4 vCPUs (AMD EPYC).", "r²SCAN+SOC single point with density of states (6 atoms, 360 k-points, 2,880-point k-mesh for the density of states): 56 s on 16 vCPUs (Intel Xeon).", "Together these used 5.3 vCPU-hours."]}}